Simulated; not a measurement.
{"material": "amorphous SiO₂/largely crystalline HfO₂ with an oxide layer of 50% Ag and 50% Mg", "family": "dipole layers between amorphous silica and largely crystalline hafnia", "design": {"dopant": "Mg", "codopant": "Ag", "share": 50}, "added_cations_1e14_per_cm2": {"Ag": 3.63, "Mg": 3.63}, "method": "Learned potentials made this structure. NEP89 quenched the two films, and PET-MAD relaxed them, and then, with every mass set to 25 u, melted the middle of the stack at 5000 K, held it at 3200 K for 4.5 ps, cooled it to 1400 K in 9 ps and then to 100 K, and relaxed it. r²SCAN at 500 eV (PAW, Γ point, dipole correction) then relaxed it for up to 12 steps, towards 0.12 eV/Å. Atoms tagged 0 stayed where the potentials put them, and those tagged 2 moved as one body. The undoped stacks' and crystalline oxides' values were calculated beforehand in the DFT code, with the same PAW files. A threshold shift is the vacuum step of a blank, which is the same stack with a layer of HfO₂, less this stack's.", "check_against_measurements": "This method missed its check: for six elements, differences between mean shifts were 0.32 V off, where 0.25 was allowed and predicting no change gives 0.44. That supports a large change's direction, and not its size. The other quantities are unchecked. No measured shift was compared for Ag.", "limits": "There is no silicon channel, gate metal or fixed charge, and the layer was put at the interface by hand. The potentials have no explicit long-range electrostatics. PET-MAD's energies favour large dipoles more than r²SCAN's do, so it probably exaggerates differences between layers. The slab's free faces can set its gap. The melt's height is fixed by an assumed volume for each oxide, which the added thickness mostly repeats.", "note": "This is one small glass. Its step scatters from glass to glass by 0.6 to 1.2 V, depending on the layer, so only the mean of many is a prediction. A state's shares are as the DFT code divides it among the atoms, and another division would give other shares.", "zero_of_the_shifts": "The blank only adds HfO₂ to HfO₂, which should shift nothing, yet its vacuum step lies 0.26 ± 0.05 V from that of the stack with no layer, for an unknown cause. So the zero of these shifts is unsure by about that much, and those from the blank were mostly more negative than the measured ones.", "threshold_shift_of_all_cells_V": {"mean": -0.776, "standard_error": 0.081, "cells": 123, "mean_from_the_stack_with_no_layer": -0.506}, "r2SCAN": {"vacuum_step_hafnia_less_silica_eV": 0.018, "slab_gap_eV": 2.844, "highest_filled_state_shares": {"O": 0.95, "Si": 0.0, "Hf": 0.04, "Ag": 0.01, "Mg": 0.0}, "lowest_empty_state_shares": {"O": 0.4, "Si": 0.03, "Hf": 0.03, "Ag": 0.52, "Mg": 0.03}, "threshold_shift_V": -1.61, "largest_force_left_eV_per_angstrom": 0.116, "dopants": {"Ag": {"effective_coordination_number": 2.92, "oxygen_bond_angstrom": 2.256, "share_of_its_oxygens_on_Si": 0.5, "share_of_its_oxygens_on_Hf": 0.6}, "Mg": {"effective_coordination_number": 4.4, "oxygen_bond_angstrom": 2.017, "share_of_its_oxygens_on_Si": 0.44, "share_of_its_oxygens_on_Hf": 0.56}}, "Si_O_Si_bridges": 44, "oxygens_on_one_Si": 8, "O_O_bonds": 0}, "structure_from_the_learned_potentials": {"cell_angstrom": [10.5, 10.5, 28.0], "elements": "O O O Si O Si O Si O O O Si Si O Si O Si O O Si O O O Si Si O O O Si Si O Si O Si O Si O Si O Si O O Si O Si O O O O Si O O O O O O O O O O Si O Si O Si O O O O O Si O O O O O Hf O Hf Hf Hf Hf O O O O Hf O O Hf O O Hf O O Hf O O Hf O O O Hf O O O O Hf O Hf Hf O O O Hf O Hf O Hf O Hf O O Hf O O O O O O O O O O Hf Hf O Hf O Hf O O Hf O Ag O Mg O Ag O O O O Mg Mg Mg Ag Ag", "tags": "00010110010111000001011011011100011010101001101101001010110000110101000111112111221121212222221222112111212122122211121211122221211211212212211211111111111111", "positions_angstrom": [[5.747, 2.725, 7.562], [1.735, 3.892, 5.594], [0.318, 4.396, 7.74], [5.717, 3.053, 9.233], [6.294, 5.914, 7.423], [4.82, 4.384, 11.628], [1.81, 3.7, 9.653], [0.259, 4.372, 6.113], [9.318, 0.576, 5.332], [4.404, 4.946, 17.649], [5.131, 6.697, 5.327], [9.868, 8.748, 11.172], [0.758, 4.857, 9.238], [10.49, 2.073, 12.572], [8.843, 1.992, 5.992], [10.344, 5.91, 5.71], [7.461, 5.685, 8.525], [9.013, 8.357, 5.972], [1.593, 8.544, 7.696], [6.884, 8.14, 10.46], [6.5, 4.325, 5.372], [5.787, 8.963, 9.554], [0.037, 10.131, 11.76], [5.953, 2.95, 5.974], [1.616, 7.892, 9.168], [4.859, 5.797, 12.395], [3.918, 0.04, 8.559], [9.984, 4.841, 10.231], [0.423, 1.14, 11.358], [4.321, 8.981, 8.869], [9.634, 3.344, 5.502], [9.035, 6.769, 6.174], [1.346, 0.962, 8.365], [2.844, 2.8, 10.495], [5.717, 3.282, 12.408], [6.416, 5.857, 5.793], [0.327, 8.487, 9.889], [2.049, 9.017, 6.214], [6.752, 2.144, 10.245], [10.226, 0.905, 8.395], [7.218, 6.676, 9.815], [4.352, 7.884, 7.666], [3.193, 3.701, 6.322], [1.549, 6.286, 9.181], [6.126, 6.757, 12.961], [0.735, 9.336, 5.356], [3.073, 8.399, 9.841], [5.52, 7.291, 14.385], [9.304, 1.963, 7.561], [6.912, 2.326, 11.904], [8.743, 6.346, 7.747], [9.842, 10.011, 7.669], [1.98, 1.485, 11.021], [4.4, 3.028, 5.409], [8.318, 8.912, 10.653], [3.531, 5.275, 6.803], [5.344, 4.473, 10.07], [3.301, 3.785, 11.718], [7.236, 1.981, 5.657], [2.794, 10.474, 6.321], [9.833, 9.723, 6.068], [7.792, 6.409, 5.219], [9.42, 3.14, 13.215], [8.328, 3.23, 11.914], [3.943, 6.858, 6.429], [9.949, 1.411, 9.965], [7.516, 4.09, 8.842], [10.034, 7.575, 12.244], [2.828, 7.73, 5.616], [3.059, 2.506, 7.444], [2.815, 0.906, 7.674], [7.152, 1.122, 12.901], [2.296, 7.989, 19.122], [5.762, 0.022, 18.6], [3.04, 8.877, 14.195], [9.478, 5.489, 18.357], [0.487, 5.483, 22.351], [5.481, 0.121, 14.935], [7.23, 1.269, 14.997], [9.288, 9.202, 17.264], [2.238, 8.147, 21.246], [7.486, 5.484, 22.351], [10.122, 4.582, 13.265], [7.775, 7.905, 16.99], [7.488, 6.736, 20.767], [5.736, 7.364, 19.031], [9.236, 8.147, 21.249], [2.206, 2.641, 19.112], [7.485, 4.012, 20.963], [5.734, 2.896, 21.253], [0.486, 9.262, 20.963], [9.235, 4.336, 22.778], [7.488, 0.231, 22.357], [7.484, 1.485, 20.775], [7.498, 6.014, 12.832], [0.486, 0.23, 22.357], [5.741, 9.584, 22.778], [2.236, 4.334, 22.781], [2.444, 3.836, 17.434], [2.202, 0.099, 18.967], [7.489, 9.265, 20.96], [8.254, 10.421, 15.992], [5.813, 3.542, 17.249], [9.225, 2.691, 19.13], [5.731, 1.528, 22.729], [5.841, 2.626, 19.117], [2.235, 6.776, 22.719], [0.497, 1.355, 18.606], [5.736, 6.779, 22.721], [3.985, 5.483, 22.349], [4.017, 0.977, 18.72], [3.983, 4.01, 20.961], [9.234, 9.582, 22.781], [9.238, 1.526, 22.729], [9.112, 3.806, 17.502], [0.547, 0.074, 17.053], [4.567, 8.899, 15.358], [2.234, 1.524, 22.732], [7.664, 6.728, 18.502], [5.734, 4.338, 22.775], [3.858, 6.686, 18.568], [5.784, 2.73, 15.412], [3.53, 10.403, 16.658], [2.234, 2.893, 21.256], [0.486, 6.735, 20.766], [3.987, 6.736, 20.766], [2.239, 9.581, 22.776], [0.484, 3.023, 17.19], [9.239, 6.777, 22.723], [3.683, 7.82, 16.895], [9.205, 7.996, 19.129], [0.486, 1.483, 20.774], [2.948, 3.626, 15.443], [7.603, 2.291, 17.129], [9.234, 2.895, 21.255], [2.05, 9.2, 17.458], [3.983, 1.484, 20.774], [5.739, 8.147, 21.247], [7.255, 4.926, 17.425], [3.988, 0.231, 22.356], [3.991, 9.263, 20.962], [9.166, 0.151, 18.752], [7.399, 1.096, 18.764], [0.486, 4.01, 20.964], [1.197, 8.031, 13.571], [0.448, 8.02, 17.022], [0.471, 6.74, 18.713], [4.009, 2.368, 17.323], [1.427, 4.285, 14.257], [2.035, 5.563, 18.244], [4.21, 2.347, 9.733], [8.743, 2.677, 14.577], [6.101, 8.028, 11.884], [9.233, 5.79, 12.036], [4.137, 1.589, 15.507], [8.82, 3.22, 9.93], [3.525, 8.588, 12.087], [4.206, 5.382, 14.904]]}, "structure_after_r2SCAN": {"cell_angstrom": [10.5, 10.5, 28.0], "elements": "O O O Si O Si O Si O O O Si Si O Si O Si O O Si O O O Si Si O O O Si Si O Si O Si O Si O Si O Si O O Si O Si O O O O Si O O O O O O O O O O Si O Si O Si O O O O O Si O O O O O Hf O Hf Hf Hf Hf O O O O Hf O O Hf O O Hf O O Hf O O Hf O O O Hf O O O O Hf O Hf Hf O O O Hf O Hf O Hf O Hf O O Hf O O O O O O O O O O Hf Hf O Hf O Hf O O Hf O Ag O Mg O Ag O O O O Mg Mg Mg Ag Ag", "tags": "00010110010111000001011011011100011010101001101101001010110000110101000111112111221121212222221222112111212122122211121211122221211211212212211211111111111111", "positions_angstrom": [[5.747, 2.725, 7.562], [1.735, 3.892, 5.594], [0.318, 4.396, 7.74], [5.688, 3.002, 9.207], [6.294, 5.914, 7.423], [4.824, 4.299, 11.56], [1.824, 3.664, 9.63], [0.259, 4.372, 6.113], [9.318, 0.576, 5.332], [4.393, 4.385, 17.097], [5.131, 6.697, 5.327], [9.884, 8.696, 11.188], [0.781, 4.831, 9.234], [10.496, 2.038, 12.563], [8.843, 1.992, 5.992], [10.344, 5.91, 5.71], [7.461, 5.685, 8.525], [9.013, 8.357, 5.972], [1.593, 8.544, 7.696], [6.91, 8.135, 10.462], [6.5, 4.325, 5.372], [5.789, 8.96, 9.57], [0.046, 10.086, 11.759], [5.953, 2.95, 5.974], [1.606, 7.868, 9.152], [4.87, 5.718, 12.288], [3.918, 0.04, 8.559], [10.008, 4.797, 10.218], [0.415, 1.089, 11.358], [4.332, 8.979, 8.876], [9.634, 3.344, 5.502], [9.035, 6.769, 6.174], [1.346, 0.962, 8.365], [2.833, 2.744, 10.48], [5.72, 3.154, 12.271], [6.416, 5.857, 5.793], [0.331, 8.465, 9.878], [2.049, 9.017, 6.214], [6.775, 2.089, 10.124], [10.226, 0.905, 8.395], [7.214, 6.682, 9.786], [4.352, 7.884, 7.666], [3.193, 3.701, 6.322], [1.568, 6.262, 9.168], [6.195, 6.595, 12.844], [0.735, 9.336, 5.356], [3.064, 8.375, 9.811], [5.677, 7.016, 14.307], [9.304, 1.963, 7.561], [6.933, 2.226, 11.778], [8.743, 6.346, 7.747], [9.842, 10.011, 7.669], [1.971, 1.437, 11.01], [4.4, 3.028, 5.409], [8.346, 8.906, 10.629], [3.531, 5.275, 6.803], [5.301, 4.424, 9.99], [3.299, 3.723, 11.696], [7.236, 1.981, 5.657], [2.794, 10.474, 6.321], [9.833, 9.723, 6.068], [7.792, 6.409, 5.219], [9.396, 3.08, 13.194], [8.332, 3.132, 11.876], [3.943, 6.858, 6.429], [9.948, 1.386, 9.962], [7.516, 4.09, 8.842], [10.054, 7.491, 12.2], [2.828, 7.73, 5.616], [3.059, 2.506, 7.444], [2.815, 0.906, 7.674], [7.221, 0.927, 12.621], [2.231, 7.318, 18.616], [5.732, -0.636, 18.045], [3.024, 8.428, 13.989], [9.538, 4.845, 17.633], [0.478, 4.788, 21.844], [5.453, -0.209, 14.576], [7.223, 0.793, 14.675], [9.282, 8.559, 16.703], [2.229, 7.452, 20.739], [7.477, 4.789, 21.844], [10.069, 4.534, 13.258], [7.793, 7.253, 16.462], [7.478, 6.041, 20.26], [5.752, 6.716, 18.527], [9.227, 7.452, 20.742], [2.21, 1.975, 18.606], [7.475, 3.317, 20.456], [5.724, 2.201, 20.746], [0.476, 8.567, 20.456], [9.226, 3.641, 22.271], [7.478, -0.464, 21.85], [7.475, 0.79, 20.268], [7.51, 5.783, 12.63], [0.477, -0.465, 21.85], [5.732, 8.889, 22.272], [2.227, 3.639, 22.274], [2.392, 3.194, 16.947], [2.159, -0.549, 18.522], [7.48, 8.57, 20.453], [8.294, 9.818, 15.415], [5.781, 2.957, 16.833], [9.206, 2.023, 18.577], [5.722, 0.833, 22.223], [5.785, 1.936, 18.638], [2.225, 6.081, 22.212], [0.463, 0.714, 18.112], [5.727, 6.084, 22.214], [3.976, 4.788, 21.842], [3.983, 0.363, 18.199], [3.974, 3.315, 20.454], [9.225, 8.887, 22.274], [9.228, 0.831, 22.223], [9.092, 3.134, 16.869], [0.536, -0.572, 16.564], [4.586, 8.544, 15.095], [2.224, 0.829, 22.225], [7.694, 6.078, 17.982], [5.724, 3.643, 22.268], [3.856, 6.065, 18.094], [5.811, 2.363, 14.945], [3.508, 9.849, 16.334], [2.225, 2.198, 20.749], [0.477, 6.04, 20.259], [3.977, 6.041, 20.259], [2.229, 8.886, 22.27], [0.5, 2.343, 16.687], [9.229, 6.082, 22.216], [3.68, 7.252, 16.463], [9.261, 7.308, 18.588], [0.477, 0.788, 20.267], [2.926, 3.066, 14.949], [7.511, 1.606, 16.657], [9.225, 2.2, 20.748], [2.036, 8.585, 17.011], [3.974, 0.789, 20.267], [5.73, 7.452, 20.74], [7.244, 4.267, 17.049], [3.979, -0.464, 21.85], [3.982, 8.568, 20.456], [9.117, -0.54, 18.204], [7.367, 0.416, 18.288], [0.477, 3.315, 20.457], [0.967, 7.271, 14.097], [0.468, 7.368, 16.364], [0.47, 6.056, 18.209], [3.986, 1.791, 16.812], [1.497, 4.172, 13.983], [2.048, 4.908, 17.788], [4.198, 2.282, 9.721], [8.764, 2.556, 14.574], [6.185, 7.946, 11.888], [9.275, 5.734, 11.958], [4.118, 1.331, 14.91], [8.825, 3.2, 9.892], [3.095, 8.309, 11.969], [4.078, 5.167, 14.734]]}, "run_times": ["melt and quench of 2 cells with the learned potential PET-MAD, 64 runs (158 atoms): 2,712 to 5,168 s each on 4 vCPUs (AMD EPYC, Intel Xeon).", "r²SCAN relaxation, 124 runs (158 atoms): 103 to 993 s each on 16 vCPUs (AMD EPYC, Intel Xeon).", "HSE06 single point, 3 runs (158 atoms): 887 to 1,082 s each on 16 vCPUs (Intel Xeon)."]}